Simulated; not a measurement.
{"formula": "YRhIr2B", "space_group": "P4/mmm", "property": "Bader charges", "method": {"name": "r²SCAN, with Bader's analysis of the density", "program": "our DFT code", "known_error": "In our tests on over 100 crystals, our DFT code's and VASP's mean charges of an element differed by 0.01 e in the median, and by about 0.3 e at most, in perchlorates, where our DFT code's match a calculation with all the electrons."}, "notes": ["A Bader charge is not an oxidation state: in a salt it's usually smaller, and in an alloy it also counts how the atoms share the space.", "Our own script averages the atoms' charges, and gives any maximum of the density on a bond between two like atoms of a non-metal or metalloid to those atoms.", "Electrons between the atoms, as in an electride, count as an atom's unless the density has a maximum there.", "The values leave out spin–orbit coupling."], "structure": {"cell": {"a": 4.178, "c": 4.22}, "sites": [["Y", "1a", 0, 0, 0], ["Rh", "1c", 0.5, 0.5, 0], ["Ir", "2e", 0, 0.5, 0.5], ["B", "1d", 0.5, 0.5, 0.5]], "relaxed_in": "r²SCAN", "starting_structure": "a calculated one from the Alexandria database"}, "values": {"mean_charges_e": {"Y": 1.8, "Rh": -0.37, "Ir": -0.71, "B": 0.0}, "mean_basin_volumes_Å3": {"Y": 12.8, "Rh": 16.7, "Ir": 19.1, "B": 6.0}}, "ground_state": {"method": "r²SCAN", "program": "our DFT code", "energy_above_hull_meV_per_atom": 10, "magnetic_order": "none"}, "run_times": {"this_property": ["Our DFT code, r²SCAN single point with Bader charges (5 atoms, 1,152 k-points): 17 s on 4 vCPUs (AMD EPYC)."]}}